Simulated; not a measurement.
{"step": "SiH3* → SiH2* + H*", "face": "PtSi(011)", "about": "Part of a network of reactions for the thermal atomic layer deposition of PtSi on itself. The slab was cut from the crystal at rev-vdW-DF2's lattice (a = 5.657, b = 3.626, c = 5.967 Å), and is 8.2 Å thick, with its lowest 50% of atoms held and Si outermost. In rev-vdW-DF2 it had the lowest surface energy of 37 endings of 9 low-index faces that aren't polar, each in its smallest cell, at chemical potentials midway between those of the film's equilibria with its two neighbouring solids. In rev-vdW-DF2's tests of this slab with Cl, CO and an adatom, a finer k-mesh than the energies' moved an energy of adsorption by up to 0.02 eV (1.4%), and more held layers by 0.11 eV (9.7%), where the percentages are of those energies' mean size.", "method": "Plane-wave PAW DFT in our DFT code. rev-vdW-DF2 made the structures and vibrations, from starts that learned potentials proposed, and r²SCAN+rVV10, optB88-vdW and RPBE are single points on those structures. optB88-vdW is close kin to rev-vdW-DF2, so their agreement shows little, and RPBE has no dispersion, so it binds large fragments too weakly. A star marks what is adsorbed. Each fragment is alone in its cell on a clean face, where a film that grows is crowded and rough. Energies are electronic, with no zero-point energy unless they say so. The slab is Pt48Si48, with its lowest 48 atoms held, in a cell of 1.58 nm² by 25 Å, with a dipole correction. Its k-mesh is 2×2 shifted for structures and 2×2 shifted for energies, which are extrapolated from a Gaussian smearing of 0.2 eV. Each energy had a search for lower electronic states. rev-vdW-DF2's also tested for a magnet, and the other methods have spin only where it found one. Wavenumbers are with the slab held still, so by the reduced mass the stretch of a bond to one of its atoms is too low, by up to about half where that atom is much the lighter. Reactants and products are each at their lowest found, and apart, from runs that aren't among those timed here. Atoms count as bonded within 1.22 times the sum of their covalent radii plus 0.1 Å, and hollows of different stacking aren't told apart.", "search": "The learned potential PET-MAD began 18 scans and 40 guesses with the bonds half made, and refined the lowest, which it also tried at 24 other places. Another learned potential climbed from 32 copies of the lowest tops. DFT tried 3 of the lowest paths, and a lower one may exist. Moves between sites and conformers are taken to be faster than the step. One calculator jumped between all these structures, which is the likely cause of any warning on its trajectory's energy.", "known_errors": ["Against 15 barriers of small molecules on Ru, Rh, Ir and NiAl, derived from measurements (three are those of functionals that match molecular beams, one of them RPBE), the mean absolute error was 0.41 eV (46% of the mean size) in rev-vdW-DF2, 0.50 (55%) in r²SCAN+rVV10, 0.35 (39%) in optB88-vdW and 0.16 (18%) in RPBE. On average rev-vdW-DF2 put the 7 from the gas 0.56 eV (77%) too low, the 5 splittings on the surface 0.29 eV (31%) too low and the 3 recombinations 0.28 eV (22%) too high. In rev-vdW-DF2, 29 differences between them of over 0.2 eV (0.87 on average) were 58% off, and 86% had the right sign. So rev-vdW-DF2 missed our pass mark (0.2 eV and 25%, with differences under 50% off and 85% right in sign). RPBE met it. Trends between faces are barely tested. No measured case had a halogen, a precursor or a large ligand, or was on Mo or a silicide.", "A random 162 steps were searched again on PET-MAD alone, about three times as hard and from another seed. In rev-vdW-DF2 its top was over 0.1 eV lower (about 14% of a typical barrier) in 24, and that much higher in 11. Only 10 of the lower ones were converged saddles that lead to the products, and those were at most 0.5 eV lower.", "As a test of the program alone, VASP made r²SCAN+rVV10 single points on the same structures for 1099 steps of smaller fragments without spin. Its barriers differed from our DFT code's by a mean 0.004 eV (0.6% of their mean size), and by at most 0.03."], "outcome": "The top is a saddle that was converged on DFT's forces, with a negative curvature along its mode. DFT relaxations from its two sides gave the structures before and after it. Those could stop at 0.05 eV/Å, so either may be a shelf and no true minimum.", "top_above_the_reactants_eV": {"rev-vdW-DF2": 0.72, "r²SCAN+rVV10": 0.74, "optB88-vdW": 0.81, "RPBE": 0.95, "range": "0.23 eV, 29% of their mean size (0.09 eV without RPBE)"}, "reaction_energy_eV": {"rev-vdW-DF2": -0.28, "r²SCAN+rVV10": -0.41, "optB88-vdW": -0.21, "RPBE": -0.11, "range": "0.30 eV, 119% of their mean size (0.20 eV without RPBE)", "signs": "agree"}, "rates": {"about": "By transition-state theory, at kT/h over the highest in free energy of the top and the two sides, with no tunnelling, diffusion or count of equivalent paths. Where two fragments meet, a constant is per site, and is to be multiplied by both coverages. The adsorbate's atoms vibrate harmonically on a rigid slab, with imaginary modes and those under 50 cm⁻¹ raised to that, which understates the entropy of what is loosely bound.", "°C": [200, 300, 400], "forward": {"rev-vdW-DF2_zero_point_change_to_the_top_eV": -0.03, "rev-vdW-DF2_prefactor_over_the_top_at_300_°C_per_s": "4.1e+11", "log10_rate_constant_per_s": {"rev-vdW-DF2": [4.3, 5.6, 6.5], "r²SCAN+rVV10": [4.1, 5.4, 6.3], "optB88-vdW": [3.4, 4.8, 5.8], "RPBE": [1.8, 3.5, 4.7], "range": [2.5, 2.1, 1.8], "range_without_RPBE": [0.9, 0.8, 0.7]}}, "backward": {"rev-vdW-DF2_zero_point_change_to_the_top_eV": -0.03, "rev-vdW-DF2_prefactor_over_the_top_at_300_°C_per_s": "3.9e+12", "log10_rate_constant_per_s": {"rev-vdW-DF2": [2.3, 4.1, 5.4], "r²SCAN+rVV10": [0.6, 2.7, 4.2], "optB88-vdW": [2.1, 3.9, 5.2], "RPBE": [1.6, 3.5, 4.9], "range": [1.7, 1.4, 1.2], "range_without_RPBE": [1.7, 1.4, 1.2]}}}, "in_rev-vdW-DF2": {"apart": {"SiH3*": "Si to 1 Si", "H*": "H to 1 Si", "SiH2*": "Si to 1 Pt and 1 Si"}, "along_the_path": {"before": {"eV_against_the_top_on_the_structures_mesh": -0.01, "parting_Si1–H4_Å": 1.71, "bonded": "Si to 1 Pt and 1 Si; H to 1 Si"}, "top": {"eV_against_the_top_on_the_structures_mesh": 0.0, "parting_Si1–H4_Å": 1.77, "bonded": "Si to 1 Pt and 1 Si; H to 1 Si"}, "after": {"eV_against_the_top_on_the_structures_mesh": -0.8, "parting_Si1–H4_Å": 3.08, "bonded": "Si to 2 Pt; H to 1 Si"}}, "at_the_top": {"bonds_to_the_slab_Å": {"Si1–Pt(s)": [2.36], "Si1–Si(s)": [2.66], "H4–Si(s)": [1.64]}, "own_bonds_Å": {"Si1–H2": 1.49, "Si1–H3": 1.49, "Si1–H4": 1.77}, "bader_charge_e": 0.13, "bader_charges_e": {"Si1": 2.05, "H2": -0.62, "H3": -0.62, "H4": -0.67}, "work_function_eV": {"clean": 5.07, "with_it": 4.83}, "d_band_centre_of_the_bonded_atoms_when_clean_eV": -3.28, "largest_move_of_a_slab_atom_Å": 0.15, "wavenumbers_cm-1": "14 150 301 341 440 490 704 888 962 1449 2130 2170", "structure_Å": "Si1 0.00 0.00 1.22; H2 0.85 0.53 2.34; H3 -1.38 -0.27 1.71; H4 0.38 -1.72 1.42; Pt(s) 0.76 0.17 -1.00; Si(s) 0.64 -2.21 -0.12"}}, "doubts": ["Some of these results are doubtful; see the notes after them."], "notes_on_the_results": {"doubts": ["On a rigid slab the saddle has no imaginary mode, so its lowest one is left out of the rates."]}, "run_times": ["a search for a fragment's poses with the learned potential PET-MAD (100 atoms): 115 s on 16 vCPUs (AMD EPYC).", "a search for a step's saddles with the learned potential PET-MAD (100 atoms): 1,641 s on 16 vCPUs (Intel Xeon).", "rev-vdW-DF2 search for a saddle and its ends in our DFT code, with the learned potential PET-MAD choosing the steps, 2 runs (100 atoms): 419 to 1,105 s each on 16 vCPUs (AMD EPYC).", "rev-vdW-DF2 relaxation of a slab in our DFT code (96 atoms): 43 s on 16 vCPUs (AMD EPYC).", "rev-vdW-DF2 single point on a slab in our DFT code, with a search for lower electronic states, 3 runs (96 to 100 atoms): 25 to 295 s each on 16 vCPUs (AMD EPYC).", "r²SCAN+rVV10 single point on a slab in our DFT code, with a search for lower electronic states, 2 runs (96 to 100 atoms): 137 to 179 s each on 16 vCPUs (AMD EPYC).", "optB88-vdW single point on a slab in our DFT code, with a search for lower electronic states, 2 runs (96 to 100 atoms): 42 to 56 s each on 16 vCPUs (AMD EPYC, Intel Xeon).", "RPBE single point on a slab in our DFT code, with a search for lower electronic states, 2 runs (96 to 100 atoms): 25 to 51 s each on 16 vCPUs (AMD EPYC, Intel Xeon).", "searches for saddles and their ends with a learned potential, and not DFT (100 atoms): 15 s on one shared H100.", "rev-vdW-DF2 force constants of an adsorbate by finite differences in our DFT code (100 atoms): 507 s on 16 vCPUs (AMD EPYC)."]}